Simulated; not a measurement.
{"formula": "Sr2CuTeO6", "space_group": "I4/m", "property": "surface energy and band edges", "of": {"face": "(0 0 1)", "termination": "half a plane of Sr, with O at 0.23 Å beneath it as cut"}, "method": {"name": "r²SCAN on a slab, with HSE06 for the band edges that are marked so", "program": "dft", "known_error": "Magnets with a gap are untested, and on ten faces of other crystals ionisation energies were on average 0.8 eV too low in r²SCAN and 0.4 eV off in HSE06, and up to 1.7 and 1.1 too low."}, "notes": ["The slab was started in the crystal's magnetic order, and no other was tried at the face.", "The band edges are the crystal's own, and leave out the face's states in the gap.", "The moments are sizes, for each element's outermost atoms, however deep those lie. Each is within a sphere whose radius is about 0.4 of its atom's shortest bond, so a change in that bond at the face changes the value by that alone.", "The cut leaves half of one plane on each side, and a face that ends in a whole plane can have very different values.", "The cut breaks 40.9 Sr–O (2.63 to 3.14 Å) and 6.8 Cu–O (2.36 Å) bonds per nm², for the two new faces together.", "The slab's atoms weren't shaken in DFT, so any distortion that orders the orbitals at the face may have been missed. In our tests with a U on six faces whose ions have a choice of orbitals, shaking lowered two surface energies, by 12 and 23%.", "The slab is bare and stoichiometric. A learned potential (PET-OMat) chose its cut and starting positions, from which r²SCAN relaxed it, with its middle held. A reconstruction may have been missed.", "The values leave out spin–orbit coupling.", "The remaining notes are on the crystal's structure and ground state.", "r²SCAN can choose the wrong magnetic order, or give one to a crystal that really has none."], "caution": "Some of these results are doubtful; see the notes after them.", "structure": {"cell": {"a": 5.415, "c": 8.564}, "sites": [["Sr", "4d", 0, 0.5, 0.25], ["Cu", "2a", 0, 0, 0], ["Te", "2b", 0, 0, 0.5], ["O", "4e", 0, 0, 0.2762], ["O", "8h", 0.2017, 0.3025, 0]], "relaxed_in": "r²SCAN", "starting_structure": "a measured one from the Crystallography Open Database", "slab": {"atoms": 100, "thickness_A": 21.4, "surface_cell": {"a": 7.66, "b": 7.66, "gamma": 90.0}}}, "values": {"surface_energy_J_per_m2": 1.25, "ionisation_energy_eV": 3.39, "electron_affinity_eV": 2.23, "ionisation_energy_hse06_eV": 4.52, "electron_affinity_hse06_eV": 0.98, "gap_at_face_eV": 0.99, "empty_surface_states_below_conduction_bottom_eV": 0.17, "tensile_surface_stress_averaged_over_directions_N_per_m": -0.7, "outer_atoms_move_out_from_slab_middle_A": {"Sr": -0.49}, "moment_within_spheres_of_topmost_atoms_μB": {"Cu": 0.64}, "their_moment_within_spheres_in_the_crystal_μB": {"Cu": 0.68}}, "ground_state": {"method": "r²SCAN", "program": "dft", "energy_above_hull_meV_per_atom": 0, "magnetic_order": "antiferromagnetic"}, "notes_on_the_results": {"notes": ["Another cut of this face, which the learned potential puts about as low or lower, wasn't calculated to the end or failed a check.", "The remaining notes are on the crystal's structure and ground state.", "Without a U, the gap in r²SCAN of a compound with moments on an open d shell can be several times too narrow."]}, "run_times": {"this_property": ["The learned potential PET-OMat, first guess at the structure, which DFT may not use (20 atoms): 12 s on 4 vCPUs (AMD EPYC).", "The learned potential PET-OMat, screening and relaxations of candidate slabs, 4 runs: from 92 s (at most 96 atoms, 1 face) to 12 min (at most 200 atoms, 6 faces) on 16 vCPUs (AMD EPYC), summing to 20 min.", "r²SCAN relaxation in a fixed cell, 8 runs (spin-polarised, cell with vacuum): from 50 s (60 atoms, 9 k-points, 7 steps) to 4.9 min (100 atoms, 25 k-points, 7 steps) on 16 vCPUs (AMD EPYC), summing to 15 min.", "r²SCAN single point, 15 runs (spin-polarised): from 9 s (20 atoms, 54 k-points) to 9.7 min (100 atoms, 64 k-points, cell with vacuum) on 16 vCPUs (AMD EPYC), summing to 28 min.", "r²SCAN single point with band energies, 3 runs (spin-polarised, cell with vacuum): from 3.2 min (100 atoms, 9 k-points, bands at 20 k-points) to 10 min (100 atoms, 64 k-points, bands at 20 k-points) on 16 vCPUs (AMD EPYC), summing to 19 min.", "r²SCAN single point with band energies (20 atoms, 30 k-points, bands at 1 k-point, spin-polarised): 12 s on 4 vCPUs (AMD EPYC).", "HSE06 single point with band energies (20 atoms, 30 k-points, bands at 6 k-points, spin-polarised): 63 s on 16 vCPUs (Intel Xeon).", "HSE06 single point, 3 runs (spin-polarised, cell with vacuum): from 2.6 min (60 atoms, 4 k-points) to 10 min (60 atoms, 9 k-points) on 16 vCPUs (AMD EPYC), summing to 19 min.", "Together these used 27 vCPU-hours.", "These runs were for 4 cuts of its faces together."]}}